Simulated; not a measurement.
{"formula": "U2N2Te", "space_group": "I4/mmm", "property": "electric field gradients and quadrupole couplings", "method": {"name": "r²SCAN", "program": "dft", "known_error": "In our tests on 74 crystals, none a known magnet or with a U, 83 quadrupole couplings lay typically 10% from the measured ones, but small ones can be far off, and in four salts with nearly degenerate d orbitals Fe's Mössbauer splittings were mostly 1.6 to 3 times too large."}, "notes": ["The gradients are for atoms at rest. Vzz is the tensor's principal value of largest size. A coupling is the size of eQVzz/h, for the isotope's tabulated quadrupole moment Q (Stone, IAEA, INDC(NDS)-0833, 2021).", "Spin–orbit coupling is left out, which can move the gradients at and beside U and Te. In our tests it moved some heavy elements' by next to nothing, and Bi's in Bi₂Se₃ by over half.", "The gradients are those of the magnetic state, whose order, uneven filling of the orbitals or slight distortion can give a site a gradient or an asymmetry that the structure's symmetry forbids. Where it makes a site's atoms differ, the largest is given. An NQR line leaves out the hyperfine field of that order, which would split it.", "The remaining notes are on the crystal's structure and ground state.", "A partly filled 5f shell has several states in r²SCAN, and a calculation can end in one that is up to 0.1 eV per atom above the lowest, with another gap and another ranking of the magnetic orders. In our tests, r²SCAN's volumes for metals with moments on uranium ran from 4% too small to 7% too large. In our tests against measurement, r²SCAN bound U₂N₃ too strongly, by 0.12 to 0.15 eV per atom, though it had UN's formation energy right.", "Spin–orbit coupling, which is left out, splits the 5f bands of uranium, and DFT can miss strong correlation in them, so the real states at the Fermi level may be quite different.", "r²SCAN can give a metal moments that are too large, or that the real one lacks, and can choose the wrong order."], "caution": "Some of these results are doubtful; see the notes after them.", "structure": {"cell": {"a": 3.917, "c": 12.753}, "sites": [["U", "4e", 0, 0, 0.3394], ["N", "4d", 0, 0.5, 0.25], ["Te", "2a", 0, 0, 0]], "relaxed_in": "r²SCAN", "starting_structure": "a measured one from the Crystallography Open Database"}, "values": {"sites": {"U": {"Vzz_1e21_V_per_m2": null}, "N": {"Vzz_1e21_V_per_m2": -0.26, "asymmetry": 0.31, "Vzz_axis": "at right angles to c", "isotope": "14N", "quadrupole_coupling_size_MHz": 0.129, "highest_NQR_line_MHz": 0.107}, "Te": {"Vzz_1e21_V_per_m2": -0.83, "asymmetry": 0.51}}}, "ground_state": {"method": "r²SCAN", "program": "dft", "energy_above_hull_meV_per_atom": null, "magnetic_order": "ferromagnetic"}, "notes_on_the_results": {"notes": ["In 10²¹ V/m², Vzz comes out as +28.3 (asymmetry 0.12) at U. That isn't given as a value, since the f shell may be partly filled, and this calculation can't be relied on for which of its orbitals are filled.", "By Löwdin's projections, N's p orbital along the axis of Vzz holds 1.31 electrons, and the two across it 1.32 each on average. These counts move charge from anions to cations, so they compare only between sites with like neighbours, and to about 0.03 electron. In our tests an imbalance of under 0.2 electron followed the gradient poorly.", "At Te, a coarser mesh of k-points may change the gradient by up to a quarter, or by 0.04 × 10²¹ V/m² where it is small.", "The remaining notes are on the crystal's structure and ground state.", "The ground state's moments on uranium are the spins alone, without the orbital moments that spin–orbit coupling brings. The real moments on uranium, and their order, may be quite different, and in many such metals they vanish.", "An order of the f orbitals strains the crystal by up to 0.6% and shifts atoms by up to 0.01 Å, which is averaged out in the structure that is given.", "The f electrons can settle in several states here, and a plain start needn't reach the lowest. So after a first relaxation and search of the magnetic orders, the DFT code searched for it, on coarse settings and with no symmetry imposed. The r²SCAN structure and order were then found again, starting from that search's orbitals, which may have less symmetry than the structure that is given. A lower state may still exist, as in a larger cell. The crystal isn't compared with competing phases, since their orbitals weren't searched in that way. The ground state wasn't run with spin–orbit coupling, since such a run can't be started from chosen orbitals here."]}, "run_times": {"this_property": ["r²SCAN single point with electric field gradients, 2 runs (5 atoms, spin-polarised): 4.9 min (1,944 k-points) and 14 min (4,608 k-points) on 4 vCPUs (Intel Xeon).", "r²SCAN single point (5 atoms, 972 k-points, spin-polarised): 7.0 min on 4 vCPUs (Intel Xeon).", "Together these used 1.7 vCPU-hours."]}}